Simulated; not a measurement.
{"formula": "Y6Zn5Ga", "space_group": "Cmmm", "property": "electric field gradients and quadrupole couplings", "method": {"name": "r²SCAN", "program": "dft", "known_error": "In our tests on 74 crystals, 83 quadrupole couplings of various elements lay typically 10% from the measured ones, and within 25% four times in five, though small ones can be far off."}, "caution": "Some of these results are doubtful; see the notes after them.", "values": {"sites": null}, "structure": {"cell": {"a": 5.043, "b": 15.147, "c": 7.124}, "sites": [["Y", "4k", 0, 0, 0.2503], ["Y", "8n", 0, 0.3334, 0.2493], ["Zn", "2b", 0.5, 0, 0], ["Zn", "4i", 0, 0.167, 0], ["Zn", "4j", 0, 0.1711, 0.5], ["Ga", "2c", 0.5, 0, 0.5]], "relaxed_in": "r²SCAN", "starting_structure": "a calculated one from the Alexandria database"}, "ground_state": {"method": "r²SCAN", "program": "dft", "energy_above_hull_meV_per_atom": 11, "magnetic_order": "none"}, "notes_on_the_results": {"notes": ["The gradients are for atoms at rest. Vzz is the tensor's principal value of largest size, in 10²¹ V/m², and η its asymmetry. C_Q is the size of eQVzz/h, for ⁶⁹Ga, which has spin 3/2 and Q = +171 mb (Stone, IAEA, INDC(NDS)-0833, 2021). A site's number counts its element's sites in the structure's order. None is given as a value, since a gradient at Ga didn't settle.", "The gradient at Ga didn't settle, since its Vzz of about +0.20 changes by 0.06 on a coarser mesh of k-points.", "Vzz at other sites: Y1 +0.27, Y2 +0.17 (with η = 0.90, so of unsure sign), Zn1 +1.83, Zn2 −0.23, Zn3 −0.67. Vzz at Y is unsure, since it changes much with the k-points.", "At another element's site that isn't called unsure, a coarser mesh of k-points may change the gradient by up to a quarter, or by 0.04 × 10²¹ V/m² where it is small."]}, "run_times": {"this_property": ["r²SCAN single point with electric field gradients (12 atoms, 648 k-points): 19 s on 16 vCPUs (AMD EPYC).", "r²SCAN single point with electric field gradients (12 atoms, 320 k-points): 33 s on 4 vCPUs (AMD EPYC).", "Together these used 7.3 vCPU-minutes."]}}